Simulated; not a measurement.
{"title": "Si₂H₆(g) → SiH₃* + SiH₃*, at a threefold atom at the trench's edge and the dimer atom that it bears (bare In and bare As) on InAs(001)-β2(2×4)", "sort": "dissociative adsorption", "process": "epitaxy on InAs from the vapour, or its doping, pretreatment or contamination", "equation": "Si₂H₆(g) → SiH₃* + SiH₃*", "surface": "InAs(001)-β2(2×4): two As dimers on top and one in a trench. It is clean. The site is a threefold atom at the trench's edge and the dimer atom that it bears (In and As), which are bare. In the equation, * marks a group on the surface.", "molecules": ["disilane"], "series": [{"series": "dissociative adsorption, as the crystal changes (reaction: Si₂H₆(g) → SiH₃* + SiH₃*; face: (001)-β2(2×4); cover of the other sites: none; site: a threefold atom at the trench's edge and the dimer atom that it bears)", "what_changes": "the crystal", "here": "InAs, at a threefold atom at the trench's edge and the dimer atom that it bears (bare In and bare As)"}, {"series": "dissociative adsorption, as the reaction changes (crystal: InAs; face: (001)-β2(2×4); cover of the other sites: none; at a threefold atom at the trench's edge and the dimer atom that it bears (bare In and bare As))", "what_changes": "the reaction", "here": "Si₂H₆(g) → SiH₃* + SiH₃*"}, {"series": "dissociative adsorption, as the site changes (reaction: Si₂H₆(g) → SiH₃* + SiH₃*; crystal: InAs; face: (001)-β2(2×4); cover of the other sites: none)", "what_changes": "the site", "here": "at a threefold atom at the trench's edge and the dimer atom that it bears (bare In and bare As)"}], "method": {"slab": "The slab has 7 atomic layers, and was built at the bulk's r²SCAN+rVV10 lattice constants. Its lowest two layers are held, as is the underside's ending of H on three dangling bonds in four. The top's reconstruction and cover were chosen, and weren't tested against others. For this record DFT relaxed all but the 56 held atoms of the slab's 124 (In₄₄As₅₆H₂₄), in a periodic cell of 17.20 by 17.20 Å at 90° (2.96 nm²) that is 25 Å high.", "dft": "Plane-wave PAW DFT in our DFT code, with a cutoff of 510 eV (around which the plane waves fade out), the single k-point (0.25, 0.25), Gaussian smearing of 0.02 eV and a dipole correction. Each gas is one molecule in a box, at the same cutoff. Structures were converged on r²SCAN+rVV10's own forces, to 0.03 eV/Å unless a doubt says otherwise, by our optimiser, in which a learned potential only chooses the next point. Each energy is then a single point with a search for lower electronic states, magnetic ones included. The values in HSE06-D3(BJ), rev-vdW-DF2 and RPBE are such single points on r²SCAN+rVV10's structures, and not those methods' own minima or saddles. RPBE has no dispersion term, so can put a state that dispersion binds, as it does a large adsorbed molecule, far too high.", "search": "Paths were searched with the potential PET-MAD (PET-MAD-S 1.6, learned from r²SCAN without spin), with D3(BJ) added. From 2 choices of reacting atoms it relaxed 112 poses with the bonds half made, tried to climb from 18 of them to saddles, and drove the bonds from 10 other starts, and found 12 paths, repeats included. The choices were of these sorts: SiH₃ goes to the In atom and SiH₃ to the As atom; SiH₃ goes to the As atom and SiH₃ to the In atom. 3 of the lowest paths were then tried in DFT. The record gives one that runs downhill from the gas if there is one, and otherwise the lowest, preferring those without side reactions. Each saddle has a negative curvature in DFT, and was followed down on both sides. A lower path, or another reaction altogether, may exist. Any barrier between the gas and the path's start wasn't searched for in DFT.", "zero_point_terms": "They are harmonic, from the vibrations of 14 atoms at and around the reacting bonds, with all the others held. Each is for r²SCAN+rVV10's own states, and needn't suit a method whose value is between others.", "warnings": "The optimiser's points go through the program's interface for dynamics, which can warn of a trajectory's energy whenever the search jumps to an unrelated structure. A real change of electronic state at a given structure shows against its single point, and is then listed as a doubt."}, "known_errors": ["This sort of step missed our check against measurements. Against 3 measured activation energies of hydrides' and HCl's sticking on Si(001) and Ge(001), with zero-point terms added and the lowest of our mechanisms for each, r²SCAN+rVV10 was off by 0.33 eV on average (98% of their mean size), and too low in each. On the same structures the error was 0.26 eV (77%) in HSE06-D3(BJ), 0.21 eV (62%) in rev-vdW-DF2, 0.19 eV (57%) in RPBE. An apparent activation energy of sticking is only a rough measure of the saddle's energy from the gas.", "In 94 random steps of this kind, a second search with two to four times the tries found a path more than 0.1 eV lower, or one with no barrier, in 6, where barriers averaged 1.0 eV. Six slower ones hadn't ended, and neither search can find a mechanism that wasn't among its routes.", "On our structures, mostly of non-metals, VASP's single points repeated 133 of r²SCAN+rVV10's barriers to 0.008 eV on average (1% of their mean size), and 159 reaction energies to 0.012 eV (1%). A finer k-mesh moved such values by under 0.01 eV on average (under 1%), and by 0.17 eV at most.", "Energies are electronic ones, extrapolated to no smearing, with no zero-point, thermal or entropy terms and no spin–orbit coupling. They hold for this slab and coverage, and the slab's size wasn't varied for this case."], "reacting_bonds": {"site_and_mechanism": "SiH₃ goes to the In atom and SiH₃ to the As atom", "bonds_to_form": ["Si125–In14", "Si126–As4"], "bonds_to_break": ["Si125–Si126"]}, "outcome": "One saddle was found on the path.", "values": [{"quantity": "barrier", "definition": "The energy of the saddle less that of the adsorbed complex. The path itself starts 0.04 eV above the latter, and no barrier between those two was calculated.", "eV": {"r²SCAN+rVV10": 1.4, "HSE06-D3(BJ)": 1.42, "rev-vdW-DF2": 1.37, "RPBE": 1.32}, "agreement": "The slab's 3 methods with dispersion span 0.05 eV, or 4% of r²SCAN+rVV10's value.", "zero_point_term_to_add_eV": {"r²SCAN+rVV10": 0.0}}, {"quantity": "saddle's energy from the gas", "definition": "The energy of the saddle less that of the reactants apart. It's negative where the saddle lies below the gas's level.", "eV": {"r²SCAN+rVV10": 0.82, "HSE06-D3(BJ)": 0.62, "rev-vdW-DF2": 0.9, "RPBE": 1.65}, "agreement": "The slab's 3 methods with dispersion agree on the sign, and span 0.28 eV, or 34% of r²SCAN+rVV10's value. RPBE, without dispersion, has the same sign as r²SCAN+rVV10.", "zero_point_term_to_add_eV": {"r²SCAN+rVV10": 0.02}}, {"quantity": "reverse barrier", "definition": "The energy of the saddle less that of the path's end.", "eV": {"r²SCAN+rVV10": 1.77, "HSE06-D3(BJ)": 1.83, "rev-vdW-DF2": 1.67, "RPBE": 1.86}, "agreement": "The slab's 3 methods with dispersion span 0.16 eV, or 9% of r²SCAN+rVV10's value.", "zero_point_term_to_add_eV": {"r²SCAN+rVV10": -0.01}}, {"quantity": "largest rise", "definition": "Each method's own largest rise from one state to a later one, between the reactants and the products, among the states that it calculated. In r²SCAN+rVV10 it's from the adsorbed complex to the saddle.", "eV": {"r²SCAN+rVV10": 1.4, "HSE06-D3(BJ)": 1.42, "rev-vdW-DF2": 1.37, "RPBE": 1.65}, "agreement": "The slab's 3 methods with dispersion span 0.05 eV, or 4% of r²SCAN+rVV10's value.", "zero_point_term_to_add_eV": {"r²SCAN+rVV10": 0.0}}, {"quantity": "adsorption energy", "definition": "The energy of the adsorbed complex less that of the reactants apart. It's negative where the gas binds, before it reacts. Only places near the reacting sites were searched.", "eV": {"r²SCAN+rVV10": -0.57, "HSE06-D3(BJ)": -0.8, "rev-vdW-DF2": -0.46, "RPBE": 0.33}, "agreement": "The slab's 3 methods with dispersion agree on the sign, and span 0.34 eV, or 60% of r²SCAN+rVV10's value. RPBE, without dispersion, has the opposite sign to r²SCAN+rVV10.", "zero_point_term_to_add_eV": {"r²SCAN+rVV10": 0.02}}, {"quantity": "reaction energy", "definition": "The energy of the path's end less that of the reactants apart. It's negative where the step releases energy. The product is the minimum in which this path ends, and may not be the lowest.", "eV": {"r²SCAN+rVV10": -0.95, "HSE06-D3(BJ)": -1.22, "rev-vdW-DF2": -0.77, "RPBE": -0.21}, "agreement": "The slab's 3 methods with dispersion agree on the sign, and span 0.45 eV, or 47% of r²SCAN+rVV10's value. RPBE, without dispersion, has the same sign as r²SCAN+rVV10.", "zero_point_term_to_add_eV": {"r²SCAN+rVV10": 0.02}}], "rate_constants": {"about": "log₁₀ of rates in s⁻¹ over one saddle at one site, by harmonic transition-state theory. Each takes its method's energies, and r²SCAN+rVV10's quantum vibrations of the atoms that the zero-point terms cover, with those under 50 cm⁻¹ raised to that. The spread is that of the methods with dispersion. It isn't the whole error, since tunnelling, other paths, anharmonic motion and the other atoms' entropy are left out. None is given where a barrier is too low for the theory, or from a molecule that the method binds by under 3kT. They haven't been checked against measurements, and aren't rates of growth or etching.", "tables": [{"of": "From the gas over the saddle. It's for a free site and an ideal gas at 1 Torr, and holds while adsorbed molecules mostly desorb again. None is given where they would mostly fill the site.", "rates": [{"celsius": 400, "log10_per_second": {"r²SCAN+rVV10": -4.8, "HSE06-D3(BJ)": -3.3, "rev-vdW-DF2": -5.4, "RPBE": -11.0}, "spread_in_decades": 2.1}, {"celsius": 550, "log10_per_second": {"r²SCAN+rVV10": -3.6, "HSE06-D3(BJ)": -2.3, "rev-vdW-DF2": -4.1, "RPBE": -8.6}, "spread_in_decades": 1.8}, {"celsius": 700, "log10_per_second": {"r²SCAN+rVV10": -2.7, "HSE06-D3(BJ)": -1.6, "rev-vdW-DF2": -3.1, "RPBE": -6.9}, "spread_in_decades": 1.5}]}, {"of": "From the adsorbed complex over the saddle. The molecule can desorb instead, so this doesn't rank gases by how readily they react.", "rates": [{"celsius": 400, "log10_per_second": {"r²SCAN+rVV10": 1.8, "HSE06-D3(BJ)": 1.7, "rev-vdW-DF2": 2.1, "RPBE": null}, "spread_in_decades": 0.4}, {"celsius": 550, "log10_per_second": {"r²SCAN+rVV10": 3.8, "HSE06-D3(BJ)": 3.6, "rev-vdW-DF2": 3.9, "RPBE": null}, "spread_in_decades": 0.3}, {"celsius": 700, "log10_per_second": {"r²SCAN+rVV10": 5.1, "HSE06-D3(BJ)": 5.0, "rev-vdW-DF2": 5.2, "RPBE": null}, "spread_in_decades": 0.2}]}, {"of": "Backwards from the path's end over the saddle.", "rates": [{"celsius": 400, "log10_per_second": {"r²SCAN+rVV10": -1.4, "HSE06-D3(BJ)": -1.9, "rev-vdW-DF2": -0.6, "RPBE": -2.1}, "spread_in_decades": 1.3}, {"celsius": 550, "log10_per_second": {"r²SCAN+rVV10": 1.0, "HSE06-D3(BJ)": 0.6, "rev-vdW-DF2": 1.6, "RPBE": 0.4}, "spread_in_decades": 1.0}, {"celsius": 700, "log10_per_second": {"r²SCAN+rVV10": 2.7, "HSE06-D3(BJ)": 2.3, "rev-vdW-DF2": 3.2, "RPBE": 2.2}, "spread_in_decades": 0.9}]}]}, "notes": ["The first path began above the adsorbed complex, and had its top at +0.95 eV from the reactants apart in r²SCAN+rVV10. So the potential also drove the step's bonds from that complex, and DFT tried the lowest of those paths. This record gives the second path. The first's last energy is +0.10 eV."], "states": {"about": "All of these are r²SCAN+rVV10's, unless a key names another method. An atom's number is its place in the cell, and a bonded neighbour is any atom within about 1.3 times the sum of the covalent radii, which at a saddle can be a mere contact. Energies count from the surface before the step, with any arriving gas far away. An imaginary wavenumber is from DFT's curvature along a direction that the optimiser's model gave, so its size is a lower limit. Stiff vibrations are the harmonic ones above 1300 cm⁻¹, of the atoms around the reacting bonds alone. Bader's charges are left out where their basins were doubtful, and on a slab with covalent bonds between like atoms, where their signs can mislead. Löwdin's are on another scale, and are too positive by the electrons that their orbitals miss, as their mean shows. A slab's gap and edges are those of the whole thin slab at its k-points, surface states and underside included, so they aren't the material's own. Those points omit Γ, so they can overstate even the slab's gap, and serve only to compare states. Where a molecule has no bound empty level, its LUMO is a state of its box. The dipole is the whole cell's, and is positive where its positive end is on top.", "in_order": [{"state": "the surface before the step", "is": "a minimum", "bonded_neighbours_Å": {"As4": "As6 2.48, In14 2.59, In13 2.71", "In14": "As4 2.59, As31 2.61, As27 2.65"}, "loewdin_charges_e": {"As4": -0.12, "In14": 0.36, "mean of all atoms": 0.03}, "gap_eV": {"r²SCAN+rVV10": 1.1, "HSE06-D3(BJ)": 1.47}, "band_edges_from_the_vacuum_eV": {"r²SCAN+rVV10": {"highest_filled": -5.26, "lowest_empty": -4.15}, "HSE06-D3(BJ)": {"highest_filled": -5.45, "lowest_empty": -3.98}}, "dipole_e_Å": -0.65}, {"state": "the arriving gas", "is": "a molecule of Si₂H₆", "lengths_Å": {"Si125–Si126": 2.34}, "stiff_vibrations_per_cm": [2209, 2214, 2215, 2216, 2224, 2225], "bonded_neighbours_Å": {"Si125": "H130 1.48, H131 1.48, H132 1.48, Si126 2.34", "Si126": "H129 1.48, H128 1.48, H127 1.48, Si125 2.34"}, "loewdin_charges_e": {"Si125": 0.4, "Si126": 0.4, "mean of all atoms": 0.05}, "homo_lumo_gap_eV": {"r²SCAN+rVV10": 7.19, "HSE06-D3(BJ)": 7.45}}, {"state": "the adsorbed complex", "is": "a minimum off the path, the lowest that was found with the gas whole, which may lie at another site", "energy_eV": -0.57, "lengths_Å": {"Si125–Si126": 2.34, "H128–In14": 2.41, "H131–In17": 2.57}, "stiff_vibrations_per_cm": [2062, 2126, 2195, 2204, 2216, 2240], "bonded_neighbours_Å": {"In14": "As4 2.60, As31 2.62, As27 2.65", "In17": "As6 2.59, As31 2.61, As35 2.66", "Si125": "H130 1.48, H132 1.49, H131 1.50, Si126 2.34", "Si126": "H129 1.48, H127 1.49, H128 1.51, Si125 2.34", "H128": "Si126 1.51", "H131": "Si125 1.50"}, "loewdin_charges_e": {"In14": 0.34, "In17": 0.35, "Si125": 0.41, "Si126": 0.42, "H128": -0.09, "H131": -0.1, "mean of all atoms": 0.03}, "gap_eV": {"r²SCAN+rVV10": 1.12, "HSE06-D3(BJ)": 1.48}, "dipole_e_Å": -0.54}, {"state": "the path's start", "is": "a minimum", "energy_eV": -0.54, "lengths_Å": {"Si125–In14": 3.95, "Si126–As4": 4.67, "Si125–Si126": 2.35}}, {"state": "the saddle", "is": "a saddle", "energy_eV": 0.82, "lengths_Å": {"Si125–In14": 2.71, "Si126–As4": 2.76, "Si125–Si126": 2.93}, "angles_deg": {"Si126–Si125–In14": 61, "Si125–Si126–As4": 111}, "imaginary_wavenumber_per_cm": 195, "stiff_vibrations_per_cm": [2077, 2120, 2196, 2219, 2233, 2243], "bonded_neighbours_Å": {"As4": "As6 2.47, In14 2.69, In13 2.73, Si126 2.76", "In14": "As31 2.62, As27 2.69, As4 2.69, Si125 2.71, Si126 2.88", "Si125": "H131 1.48, H132 1.48, H130 1.50, In14 2.71", "Si126": "H128 1.48, H127 1.48, H129 1.50, As4 2.76, In14 2.88"}, "loewdin_charges_e": {"As4": -0.12, "In14": 0.17, "Si125": 0.37, "Si126": 0.54, "mean of all atoms": 0.03}, "gap_eV": {"r²SCAN+rVV10": 1.11, "HSE06-D3(BJ)": 1.48}, "dipole_e_Å": -0.48}, {"state": "the path's end", "is": "a minimum", "energy_eV": -0.95, "lengths_Å": {"Si125–In14": 2.58, "Si126–As4": 2.34, "Si125–Si126": 4.93}, "stiff_vibrations_per_cm": [2183, 2199, 2207, 2211, 2227, 2233], "bonded_neighbours_Å": {"As4": "Si126 2.34, As6 2.48, In14 2.71, In13 2.72", "In14": "Si125 2.58, As31 2.64, As27 2.70, As4 2.71", "Si125": "H131 1.49, H132 1.49, H130 1.49, In14 2.58", "Si126": "H128 1.48, H129 1.48, H127 1.48, As4 2.34"}, "loewdin_charges_e": {"As4": -0.06, "In14": 0.21, "Si125": 0.3, "Si126": 0.51, "mean of all atoms": 0.03}, "gap_eV": {"r²SCAN+rVV10": 1.13, "HSE06-D3(BJ)": 1.49}, "dipole_e_Å": -0.42}]}, "structures": {"about": "Positions in Å of the reacting groups and the atoms that hold them, with the vacuum along +z. The slab is periodic in its plane, so two bonded atoms may be printed a cell apart. The minima and saddles are r²SCAN+rVV10's.", "the path's start": "As4 8.64 7.33 16.25; As6 8.65 9.82 16.26; In13 6.55 6.69 14.65; In14 10.20 6.60 14.31; As27 10.88 4.28 13.22; As31 10.92 8.59 12.78; Si125 14.05 6.76 15.20; Si126 13.12 8.65 16.24; H127 11.85 8.26 16.91; H128 12.78 9.76 15.31; H129 14.06 9.17 17.27; H130 13.58 6.61 13.79; H131 13.58 5.55 15.93; H132 15.53 6.79 15.21", "the saddle": "As4 8.61 7.40 16.16; As6 8.67 9.87 16.25; In13 6.52 6.66 14.56; In14 10.56 6.63 14.47; As27 10.85 4.28 13.21; As31 10.93 8.62 12.81; Si125 13.13 6.51 15.31; Si126 11.00 6.65 17.32; H127 10.21 5.51 17.84; H128 10.85 7.96 17.99; H129 12.42 6.26 17.63; H130 13.66 6.60 13.90; H131 13.52 5.19 15.85; H132 13.70 7.64 16.08", "the path's end": "As4 8.70 7.44 15.78; As6 8.68 9.88 16.21; In13 6.41 6.66 14.54; In14 10.99 6.62 14.60; As27 10.87 4.31 13.22; As31 10.94 8.56 12.81; Si125 13.17 6.62 15.99; Si126 8.68 6.76 18.02; H127 8.59 5.28 18.02; H128 7.52 7.34 18.73; H129 9.94 7.18 18.68; H130 14.31 6.47 15.05; H131 13.21 5.49 16.95; H132 13.35 7.89 16.74"}, "run_times": ["relaxations with the learned potential PET-MAD and D3(BJ) (124 atoms): 26 s on 8 vCPUs (AMD EPYC).", "search for the step's paths with the learned potential PET-MAD and D3(BJ) (132 atoms): 2,589 s on 16 vCPUs (AMD EPYC).", "r²SCAN+rVV10 relaxation in our DFT code, with the learned potential PET-MAD choosing the steps, 4 runs (124 to 132 atoms): 139 to 558 s each on 16 vCPUs (AMD EPYC, Intel Xeon).", "r²SCAN+rVV10 single point in our DFT code, with a search for lower electronic states, 7 runs (124 to 132 atoms): 246 to 869 s each on 16 vCPUs (AMD EPYC, AMD EPYC 9755, Intel Xeon).", "r²SCAN+rVV10 relaxation of a molecule in our DFT code, with the learned potential PET-MAD choosing the steps (8 atoms): 16 s on 8 vCPUs (AMD EPYC).", "r²SCAN+rVV10 single point of a molecule in our DFT code, with a search for lower electronic states (8 atoms): 25 s on 8 vCPUs (AMD EPYC).", "r²SCAN+rVV10 search for saddles and their ends in our DFT code, with the learned potential PET-MAD choosing the steps, 2 runs (132 atoms): 2,278 to 2,811 s each on 16 vCPUs (AMD EPYC, AMD EPYC 9755).", "a run of our DFT code that needed more memory, 3 runs (132 atoms): 246 to 503 s each on 16 vCPUs (AMD EPYC, AMD EPYC 9755).", "r²SCAN+rVV10 single point in our DFT code, with a search for lower electronic states, 3 runs (132 atoms): 156 to 297 s each on 32 vCPUs (AMD EPYC, AMD EPYC 9755, Intel Xeon).", "rev-vdW-DF2 single point of a molecule in our DFT code, with a search for lower electronic states (8 atoms): 11 s on 8 vCPUs (AMD EPYC).", "RPBE single point of a molecule in our DFT code, with a search for lower electronic states (8 atoms): 6 s on 8 vCPUs (AMD EPYC).", "HSE06-D3(BJ) single point of a molecule in our DFT code, with a search for lower electronic states (8 atoms): 13 s on 8 vCPUs (AMD EPYC).", "rev-vdW-DF2 single point in our DFT code, with a search for lower electronic states (124 atoms): 229 s on 16 vCPUs (AMD EPYC).", "RPBE single point in our DFT code, with a search for lower electronic states (124 atoms): 192 s on 16 vCPUs (AMD EPYC).", "HSE06-D3(BJ) single point in our DFT code, with a search for lower electronic states (124 atoms): 43 s on one H200.", "rev-vdW-DF2 single points on 3 structures in our DFT code, with a search for lower electronic states, 2 runs (132 atoms): 466 to 1,075 s each on 16 vCPUs (AMD EPYC, AMD EPYC 9755).", "RPBE single points on 3 structures in our DFT code, with a search for lower electronic states, 2 runs (132 atoms): 519 to 984 s each on 16 vCPUs (AMD EPYC 9755, Intel Xeon).", "HSE06-D3(BJ) single points on 3 structures in our DFT code, with a search for lower electronic states, 2 runs (132 atoms): 129 to 136 s each on one H100.", "r²SCAN+rVV10 force constants by finite differences in our DFT code, 6 runs (124 to 132 atoms): 985 to 6,890 s each on 16 vCPUs (AMD EPYC, AMD EPYC 9755, Intel Xeon, Intel Xeon Platinum 8375C).", "r²SCAN+rVV10 force constants by finite differences in our DFT code (8 atoms): 80 s on 8 vCPUs (AMD EPYC).", "search for paths from the adsorbed complex with the learned potential PET-MAD and D3(BJ) (132 atoms): 2,814 s on 8 vCPUs (AMD EPYC 9755).", "r²SCAN+rVV10 search for a saddle in our DFT code, with the learned potential PET-MAD choosing the steps, 2 runs (132 atoms): 653 to 1,147 s each on 16 vCPUs (AMD EPYC 9755)."]}